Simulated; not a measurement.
{"formula": "Rb3ScPu2Te6", "space_group": "C2/m", "property": "refractive index and optical absorption", "method": {"name": "r²SCAN+rVV10 by independent particles, moved to HSE06's gap, without excitons, local fields, phonons or spin–orbit coupling", "program": "dft", "known_error": "We have no test on magnets, and in our tests on 54 other crystals with direct gaps over 1.2 eV, it missed the refractive index measured below the gap by 3% on average."}, "notes": ["Spin–orbit coupling, which is left out, splits a partly filled f shell, and may change the gap and this spectrum markedly.", "The onsets share the error of HSE06's gap. We have no test on such magnets, and in our tests on four magnetic dioxides of actinides HSE06 missed the measured gap by 0.3 eV on average.", "The remaining notes are on the crystal's structure and ground state.", "A partly filled 5f shell has several states in r²SCAN, and a calculation can end in one that is up to 0.1 eV per atom above the lowest, with another gap and another ranking of the magnetic orders.", "With moments on an open 5f shell, the gap in r²SCAN+rVV10 was typically one to two thirds of HSE06's in our tests, both without spin–orbit coupling, which may narrow them.", "r²SCAN+rVV10 can choose the wrong magnetic order, or give one to a crystal that really has none."], "caution": "Some of these results are doubtful; see the notes after them.", "structure": {"cell": {"a": 7.776, "b": 13.634, "c": 8.772, "beta": 107.53}, "sites": [["Rb", "2a", 0, 0, 0], ["Rb", "4g", 0, 0.3279, 0], ["Sc", "2d", 0, 0.5, 0.5], ["Pu", "4h", 0, 0.1658, 0.5], ["Te", "4i", 0.2497, 0, 0.7012], ["Te", "8j", 0.2244, 0.3415, 0.6982]], "relaxed_in": "r²SCAN+rVV10", "starting_structure": "a calculated one from the Alexandria database"}, "values": {"refractive_index_at_long_wavelengths": 2.41, "electronic_permittivity": 5.81, "refractive_index_at_589_nm": 2.67, "refractive_index_at_589_nm_by_polarisation": {"nearly perpendicular to the ab plane": 2.4, "along b": 2.78, "at 4° from a": 2.8}, "birefringence_at_long_wavelengths": 0.224, "birefringence_at_589_nm": 0.402, "abbe_number": null, "onset_of_direct_absorption_at_1_per_μm_eV": 2.21, "onset_above_band_gap_eV": 0.37, "onset_of_direct_absorption_at_10_per_μm_eV": 2.98, "direct_absorption_at_589_nm_per_μm": 0.29, "efficiency_of_an_ideal_solar_cell_0.5_μm_thick_by_direct_absorption_percent": 14.2}, "ground_state": {"method": "r²SCAN+rVV10", "program": "dft", "energy_above_hull_meV_per_atom": 6, "magnetic_order": "antiferromagnetic", "kind_of_order_is_decided_in_this_method": false}, "notes_on_the_results": {"notes": ["Every transition is moved up by 1.27 eV, which makes the least direct gap 1.92 eV, as in HSE06. The band gap in HSE06 is 1.84 eV, and without phonons nothing is absorbed between the two.", "The transition across r²SCAN+rVV10's least direct gap is forbidden or nearly so: its Kane energy 2|p|²/m is under 0.01 eV. The first transition at that point whose mean Kane energy is 1 eV or more lies 1.80 eV higher.", "Some polarisation reaches 1 per μm at 2.17 eV, and at 2.87 eV all of them do, a spread of 0.70 eV. The first polarisation lies at 4° from a and the last at 30° from c, 81° apart. In between, the strongest absorption falls back to 1.1 per μm, at 2.43 eV.", "Up to 9 eV, the mean ε₂, smoothed by 0.1 eV, has peaks of 5.0 at 3.3 eV, 6.4 at 4.0 eV, 6.3 at 5.0 eV and 6.9 at 7.6 eV.", "Light of 589 nm lies above the direct gap, so the index there is the real part of a complex one, which we haven't tested and which can change fast with the wavelength. The mean index rises by 0.2062 from 656 to 486 nm, for an Abbe number of 8.1, which doesn't count, since the crystal absorbs at or near those wavelengths.", "Sunlight (AM1.5G) offers 18.6 mA/cm² above the band gap of 1.84 eV, of which a film 500 nm thick on a mirror, with no reflection at its front, absorbs 10.2 by direct transitions. With only the radiative loss of a perfect absorber with that gap, a film's efficiency would be 14.2%. That is as uncertain as the absorption near the edge.", "The shift exceeds the gap that it corrects, so the strength of the absorption near the edge is uncertain. Where that absorption is strong, the index is uncertain too, even at long wavelengths. In a magnet one shift for all transitions is crude, and those within an ion's own shell, which colour many such crystals, are missing. With Pu, spin–orbit coupling could lower the edge by anything from almost nothing to about 1.2 eV, and no value from this spectrum is corrected for that. If p, d or f levels of Pu and Te form a band edge, spin–orbit coupling mixes them, which can brighten a weak or forbidden transition, though not one that parity forbids, and can shrink the spread between polarisations. r²SCAN+rVV10 misplaces the f levels of Pu, so the transitions from or to them are unreliable.", "The remaining notes are on the crystal's structure and ground state.", "The ground state's moments on plutonium are the spins alone, without the orbital moments that spin–orbit coupling brings. The real moments on plutonium, and their order, may be quite different, or they may vanish.", "The magnetic order is undecided, since the lowest states are too close to rank with confidence.", "The gap depends on the order: in r²SCAN+rVV10 and on the same k-points, another state, with a net moment of 10.0 μB per formula unit, has a gap that is 0.31 eV narrower.", "The ground state's band edges weren't searched for again with spin–orbit coupling, so its gap with that may be too wide."]}, "run_times": {"this_property": ["HSE06 single point with band energies, 2 runs (24 atoms, 8 k-points, bands at 3 k-points, spin-polarised): 20 to 72 min each on 32 vCPUs (Intel Xeon).", "PBEsol+U single point, 2 runs (24 atoms, 4 k-points, spin-polarised): 74 to 82 s each on 4 vCPUs (Intel Xeon).", "PBEsol+U search for the lowest filling of the orbitals (24 atoms, 4 k-points, spin-polarised, light settings): 10 min on 16 vCPUs (Intel Xeon).", "r²SCAN+rVV10 single point with independent-particle optics, 2 runs (24 atoms, 72 k-points, spin-polarised): 6.5 min (1 k-point for the optics, 99 empty bands) and 2.9 h (207 empty bands, k·p interpolation between the k-points) on 16 vCPUs (Intel Xeon).", "Together these used 101 vCPU-hours."]}}